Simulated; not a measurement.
{"material": "Ba₀.₅Pb₀.₅Hf₀.₇₅Sn₀.₂₅O₃/SrHfO₃ on BaSnO₃(001)", "family": "junctions of perovskite oxides", "design": {"substrate": "BaSnO3", "face": "001", "first": "Ba0.5Pb0.5Hf0.75Sn0.25O3", "second": "SrHfO3"}, "junction": "Ba₀.₅Pb₀.₅Hf₀.₇₅Sn₀.₂₅O₃/SrHfO₃ on BaSnO₃(001)", "structure": "perovskite", "substrate": "BaSnO₃", "face": "(001)", "method": {"program": "dft", "version": "0.2.0 for most permittivities and relaxations of superlattices", "settings": "PAW at 520 eV. Each layer is relaxed in r²SCAN as a strained bulk crystal. Its band edges are those of a dielectric-dependent hybrid, which is PBE0 with its share of exact exchange set once to the inverse of the layer's electronic permittivity in r²SCAN. r²SCAN adds the shifts from a finer k-mesh and from spin–orbit coupling. The potentials at the atoms of an r²SCAN superlattice line up the two layers, whose middles are held while the interfaces relax, and the barriers are the mean of its two interfaces'."}, "check_against_measurements": {"summary": "The barrier for holes was compared with five measured junctions (Schafranek et al., 2011; Treske et al., 2015; Baniecki et al., 2017; Kim et al., 2019; Hoffmann et al., 2026), which are too few for a verdict. Two of the five are photoemission values that their authors think 0.3 and 0.4 eV too small, and two more junctions were left out since laboratories disagree. Its mean error was 0.58 eV in a value, more than the measured values' mean size of 0.34 eV, and 0.43 eV in a change between two junctions, which beats predicting no change (0.73 eV) only through one of the five. Two barriers calculated as 1.1 eV were measured as 0.16 and 0.30 eV, and one calculated as −0.54 eV as 0.15 eV. HSE06, which hadn't been chosen beforehand, did better on the same five, with 0.37 eV in a value and 0.16 eV in a change. The barrier for electrons did worse than predicting no change, with a mean error of 1.2 eV on six junctions, whose values were derived from valence offsets and gaps, or from tunnelling fits that their authors call underestimates (Kim et al., 2017 and 2019; Cho et al., 2021). Alloys and the gaps are unchecked.", "properties": {"barrier for holes": {"bar": "missed, with too few cases, an error in a change of 0.43 eV, against a bar of 0.35 and 0.73 for predicting no change, and an error in a value of 0.58 eV, against a bar of 0.17", "least_change_taken_as_resolved": "0.75 eV"}}, "failed": {"barrier for electrons": "an error in a change of 0.83 eV, against a bar of 0.13 and 0.27 for predicting no change"}}, "warnings": "An alloy is one small ordered cell, the interfaces are undoped, and the atoms don't vibrate. Whether a layer could be grown, or would relax its strain, separate or take another structure, is untested. Each bulk layer keeps a centre of inversion, so a ferroelectric is calculated unpolarised. The superlattice's free planes can polarise. In five junctions with a titanate, barring their moves in the plane changed the r²SCAN line-up by up to 0.05 eV. Relaxed in the DFT code's r²SCAN, eleven alloys' lattice constants lay from 0.1% below to 0.8% above the interpolated ones, so an alloy's strains can be out by that much. Two B cations in equal amounts are in rock-salt order, whose gap may be far from a random alloy's. The layers share an AO plane at one interface and a BO₂ plane at the other, and the barriers are the mean of the two. Those planes leave no charge even where the cations' valences differ, so any electron gas is left out.", "definitions": "The barrier for electrons is the second layer's conduction edge less the first's, and that for holes is the first's valence edge less the second's. Of the four methods, the last is the result, and the only one that the check against measurements speaks of. The substrate only sets the lattice in the plane. Strain is positive under tension, against a lattice that in an alloy is interpolated linearly between calculated ones.", "barriers_from_the_first_layer_into_the_second_eV": {"r²SCAN": {"electrons": 0.421, "holes": 0.174}, "HSE06": {"electrons": 0.548, "holes": 0.4}, "dielectric-dependent hybrid": {"electrons": 0.681, "holes": 0.628}, "that hybrid with spin–orbit coupling": {"electrons": 1.3, "holes": 0.571}}, "calculated_alignment": "straddling (type I)", "layers": [{"material": "Ba₀.₅Pb₀.₅Hf₀.₇₅Sn₀.₂₅O₃", "is_an_ordered_model_of_an_alloy": true, "strains_along_the_cell_vectors_in_the_plane_percent": [-0.07, -0.07], "principal_strains_in_the_plane_percent": [-0.07, -0.07], "strain_along_the_growth_percent": 0.58, "mean_bonds_A": {"Hf–O": 2.084, "Sn–O": 2.069}, "mean_B_O_B_angles_degrees": {"in the plane": 170.8, "across the plane": 167.4}, "electronic_permittivity_r2scan": 4.89, "share_of_exact_exchange": 0.204, "orbitals_of_the_edges_r2scan": {"valence": {"O 2p": 0.775, "Pb 6s": 0.211, "Pb 6p": 0.007}, "conduction": {"O 2s": 0.166, "O 2p": 0.116, "Hf 6s": 0.011, "Hf 5d": 0.141, "Sn 5s": 0.108, "Ba 5p": 0.012, "Pb 6p": 0.443}}, "gap_eV": {"r²SCAN": 4.154, "HSE06": 4.85, "dielectric-dependent hybrid": 5.204, "that hybrid with spin–orbit coupling": 4.511}, "structure_before_relaxing_A": {"symbols": ["O", "O", "O", "O", "O", "O", "O", "O", "O", "O", "O", "O", "Hf", "Hf", "Hf", "Sn", "Ba", "Pb", "Ba", "Pb"], "cell": [[5.842, 0.0, 0.0], [0.0, 5.842, 0.0], [0.0, 0.0, 8.270396]], "positions": [[1.31445, 1.60655, -0.206772], [4.23545, 1.31445, 0.206772], [1.60655, 4.52755, -0.206772], [4.52755, 4.23545, 0.206772], [0.292083, 0.0, 2.067599], [2.628917, 2.921, 2.067599], [1.31445, 1.60655, 4.34197], [4.23545, 1.31445, 3.928426], [1.60655, 4.52755, 4.34197], [4.52755, 4.23545, 3.928426], [-0.292083, 0.0, 6.202797], [3.213083, 2.921, 6.202797], [0.0, 0.0, 0.0], [2.921, 2.921, 0.0], [0.0, 0.0, 4.135198], [2.921, 2.921, 4.135198], [2.921, 0.0, 2.067599], [0.0, 2.921, 2.067599], [2.921, 0.0, 6.202797], [0.0, 2.921, 6.202797]]}, "structure_after_relaxing_A": {"symbols": ["O", "O", "O", "O", "O", "O", "O", "O", "O", "O", "O", "O", "Hf", "Hf", "Hf", "Sn", "Ba", "Pb", "Ba", "Pb"], "cell": [[5.842, 0.0, 0.0], [0.0, 5.842, 0.0], [0.010481, -0.010738, 8.314955]], "positions": [[1.306326, 1.616474, 8.174257], [4.210743, 1.291125, 0.006387], [1.641738, 4.540137, 8.308568], [4.546155, 4.214788, 0.140697], [0.105318, 0.190596, 2.077579], [2.704663, 2.821879, 2.083899], [1.493933, 1.436897, 4.287443], [4.395043, 1.47409, 4.150159], [1.457438, 4.357172, 4.164796], [4.358548, 4.394365, 4.027512], [5.747163, -0.201334, 6.237376], [3.147818, 3.009382, 6.231055], [-0.0, -0.0, 0.0], [2.921, 2.921, 0.0], [0.00524, -0.005369, 4.157477], [2.92624, 2.915631, 4.157477], [2.949227, -0.031812, 2.100112], [0.168477, 2.758496, 2.083696], [2.903254, 0.021073, 6.214842], [-0.157996, 3.072766, 6.231259]]}}, {"material": "SrHfO₃", "is_an_ordered_model_of_an_alloy": false, "strains_along_the_cell_vectors_in_the_plane_percent": [1.07, 1.07], "principal_strains_in_the_plane_percent": [1.07, 1.07], "strain_along_the_growth_percent": -0.73, "mean_bonds_A": {"Hf–O": 2.091}, "mean_B_O_B_angles_degrees": {"in the plane": 159.4, "across the plane": 156.1}, "electronic_permittivity_r2scan": 4.08, "share_of_exact_exchange": 0.245, "orbitals_of_the_edges_r2scan": {"valence": {"O 2p": 0.98, "Hf 5p": 0.008, "Hf 4f": 0.009}, "conduction": {"O 2p": 0.017, "Hf 5d": 0.964, "Sr 5s": 0.013}}, "gap_eV": {"r²SCAN": 4.749, "HSE06": 5.799, "dielectric-dependent hybrid": 6.513, "that hybrid with spin–orbit coupling": 6.383}, "structure_before_relaxing_A": {"symbols": ["O", "O", "O", "O", "O", "O", "O", "O", "O", "O", "O", "O", "Hf", "Hf", "Hf", "Hf", "Sr", "Sr", "Sr", "Sr"], "cell": [[5.842, 0.0, 0.0], [0.0, 5.842, 0.0], [0.0, 0.0, 8.12184]], "positions": [[1.31445, 1.60655, -0.20305], [4.23545, 1.31445, 0.20305], [1.60655, 4.52755, -0.20305], [4.52755, 4.23545, 0.20305], [0.292094, 0.0, 2.03046], [2.628906, 2.921, 2.03046], [1.31445, 1.60655, 4.26397], [4.23545, 1.31445, 3.85787], [1.60655, 4.52755, 4.26397], [4.52755, 4.23545, 3.85787], [-0.292094, 0.0, 6.09138], [3.213094, 2.921, 6.09138], [0.0, 0.0, 0.0], [2.921, 2.921, 0.0], [0.0, 0.0, 4.06092], [2.921, 2.921, 4.06092], [2.921, 0.0, 2.03046], [0.0, 2.921, 2.03046], [2.921, 0.0, 6.09138], [0.0, 2.921, 6.09138]]}, "structure_after_relaxing_A": {"symbols": ["O", "O", "O", "O", "O", "O", "O", "O", "O", "O", "O", "O", "Hf", "Hf", "Hf", "Hf", "Sr", "Sr", "Sr", "Sr"], "cell": [[5.842, 0.0, 0.0], [0.0, 5.842, 0.0], [0.0, 0.0, 8.114506]], "positions": [[1.305568, 1.616589, 7.810839], [4.226568, 1.304411, 0.303667], [1.615432, 4.537589, 7.810839], [4.536432, 4.225411, 0.303667], [0.420708, 0.085064, 2.028626], [2.500292, 3.006064, 2.028626], [1.305568, 1.616589, 4.36092], [4.226568, 1.304411, 3.753586], [1.615432, 4.537589, 4.36092], [4.536432, 4.225411, 3.753586], [5.421292, -0.085064, 6.085879], [3.341708, 2.835936, 6.085879], [-0.0, 0.0, 0.0], [2.921, 2.921, 0.0], [0.0, 0.0, 4.057253], [2.921, 2.921, 4.057253], [2.95362, -0.138967, 2.028626], [-0.03262, 2.782033, 2.028626], [2.88838, 0.138967, 6.085879], [0.03262, 3.059967, 6.085879]]}}], "superlattice": {"thicknesses_A": {"Ba₀.₅Pb₀.₅Hf₀.₇₅Sn₀.₂₅O₃": 22.9, "SrHfO₃": 26.4}, "atoms_held": [1, 3, 6, 8, 11, 14, 17, 20, 23, 26, 29, 31, 34, 36, 39, 42, 45, 48, 51, 53, 56, 59, 63, 66, 70, 73, 76, 79, 82, 85, 89, 92, 95, 98, 102, 105, 108, 111, 115, 118], "structure_before_relaxing_A": {"symbols": ["O", "O", "O", "O", "O", "O", "O", "O", "O", "O", "O", "O", "O", "O", "O", "O", "O", "O", "O", "O", "O", "O", "O", "O", "O", "O", "O", "O", "O", "O", "O", "O", "O", "Hf", "Hf", "Hf", "Hf", "Hf", "Hf", "Hf", "Hf", "Sn", "Sn", "Sn", "Ba", "Ba", "Ba", "Pb", "Pb", "Pb", "Ba", "Ba", "Pb", "Pb", "Pb", "O", "O", "O", "O", "O", "O", "O", "O", "O", "O", "O", "O", "O", "O", "O", "O", "O", "O", "O", "O", "O", "O", "O", "O", "O", "O", "O", "O", "O", "O", "O", "O", "O", "O", "O", "O", "O", "O", "O", "Hf", "Hf", "Hf", "Hf", "Hf", "Hf", "Hf", "Hf", "Hf", "Hf", "Hf", "Hf", "Hf", "Sr", "Sr", "Sr", "Sr", "Sr", "Sr", "Sr", "Sr", "Sr", "Sr", "Sr", "Sr", "Sr"], "cell": [[5.842, 0.0, 0.0], [0.0, 5.842, 0.0], [0.028823, -0.029529, 49.238271]], "positions": [[1.324668, 1.597683, 49.097573], [1.306326, 1.616474, 8.174257], [1.316807, 1.605736, 16.489212], [4.221224, 1.280387, 8.321342], [4.231705, 1.269649, 16.636297], [1.66008, 4.521346, 49.231884], [1.641738, 4.540137, 8.308568], [1.652219, 4.529399, 16.623523], [4.556636, 4.20405, 8.455652], [4.567117, 4.193312, 16.770607], [0.105318, 0.190596, 2.077579], [0.115799, 0.179858, 10.392534], [0.12628, 0.16912, 18.707489], [2.704663, 2.821879, 2.083899], [2.715144, 2.811141, 10.398854], [2.725625, 2.800403, 18.713809], [1.493933, 1.436897, 4.287443], [1.504414, 1.426159, 12.602398], [1.514895, 1.415421, 20.917353], [4.395043, 1.47409, 4.150159], [4.405524, 1.463352, 12.465114], [4.416005, 1.452614, 20.780069], [1.457438, 4.357172, 4.164796], [1.467919, 4.346434, 12.479751], [1.4784, 4.335696, 20.794706], [4.358548, 4.394365, 4.027512], [4.369029, 4.383627, 12.342467], [4.37951, 4.372889, 20.657422], [5.747163, 5.640666, 6.237376], [5.757644, 5.629928, 14.552331], [3.147818, 3.009382, 6.231055], [3.158299, 2.998644, 14.54601], [3.16878, 2.987906, 22.860965], [0.0, 0.0, 0.0], [0.010481, 5.831262, 8.314955], [0.020962, 5.820524, 16.62991], [2.931481, 2.910262, 8.314955], [2.941962, 2.899524, 16.62991], [0.00524, 5.836631, 4.157477], [0.015721, 5.825893, 12.472432], [0.026202, 5.815155, 20.787387], [2.92624, 2.915631, 4.157477], [2.936721, 2.904893, 12.472432], [2.947202, 2.894155, 20.787387], [2.949227, 5.810188, 2.100112], [2.959708, 5.79945, 10.415067], [2.970189, 5.788712, 18.730022], [0.168477, 2.758496, 2.083696], [0.178958, 2.747758, 10.398651], [0.189439, 2.73702, 18.713606], [2.903254, 0.021073, 6.214842], [2.913735, 0.010335, 14.529797], [5.684004, 3.072766, 6.231259], [5.694485, 3.062028, 14.546214], [5.704966, 3.05129, 22.861169], [1.334391, 1.587059, 24.591086], [1.334391, 1.58706, 32.705592], [1.334391, 1.58706, 40.820098], [4.255391, 1.274882, 25.19842], [4.255391, 1.274882, 33.312926], [4.255391, 1.274882, 41.427432], [4.226568, 1.304411, 0.303667], [1.644255, 4.50806, 24.591086], [1.644255, 4.50806, 32.705592], [1.644255, 4.50806, 40.820098], [4.565255, 4.195882, 25.19842], [4.565255, 4.195882, 33.312926], [4.565255, 4.195882, 41.427432], [4.536432, 4.225411, 0.303667], [0.449531, 0.055535, 26.923379], [0.449531, 0.055535, 35.037885], [0.449531, 0.055535, 43.152391], [2.529115, 2.976534, 26.923379], [2.529115, 2.976534, 35.037885], [2.529115, 2.976534, 43.152391], [1.334391, 1.58706, 29.255673], [1.334391, 1.58706, 37.370179], [1.334391, 1.58706, 45.484685], [4.255391, 1.274882, 28.648339], [4.255391, 1.274882, 36.762845], [4.255391, 1.274882, 44.877351], [1.644255, 4.50806, 29.255673], [1.644255, 4.50806, 37.370179], [1.644255, 4.508059, 45.484685], [4.565255, 4.195882, 28.648339], [4.565255, 4.195882, 36.762845], [4.565255, 4.195882, 44.877351], [5.450115, 5.727406, 22.866126], [5.450115, 5.727406, 30.980632], [5.450115, 5.727406, 39.095138], [5.450115, 5.727406, 47.209644], [3.370531, 2.806406, 30.980632], [3.370531, 2.806406, 39.095138], [3.370531, 2.806406, 47.209644], [0.028823, 5.81247, 24.894753], [0.028823, 5.81247, 33.009259], [0.028823, 5.81247, 41.123765], [2.949823, 2.89147, 24.894753], [2.949823, 2.89147, 33.009259], [2.949823, 2.89147, 41.123765], [2.921, 2.921, 0.0], [0.028823, 5.81247, 28.952006], [0.028823, 5.81247, 37.066512], [0.028823, 5.812471, 45.181018], [2.949823, 2.89147, 28.952006], [2.949823, 2.89147, 37.066512], [2.949823, 2.89147, 45.181018], [2.982443, 5.673504, 26.923379], [2.982443, 5.673504, 35.037885], [2.982443, 5.673504, 43.152391], [5.838203, 2.752503, 26.923379], [5.838203, 2.752503, 35.037885], [5.838203, 2.752503, 43.152391], [2.917203, 0.109438, 22.866126], [2.917203, 0.109438, 30.980632], [2.917203, 0.109438, 39.095138], [2.917203, 0.109438, 47.209644], [0.061443, 3.030437, 30.980632], [0.061443, 3.030437, 39.095138], [0.061443, 3.030437, 47.209644]]}, "structure_after_relaxing_A": {"symbols": ["O", "O", "O", "O", "O", "O", "O", "O", "O", "O", "O", "O", "O", "O", "O", "O", "O", "O", "O", "O", "O", "O", "O", "O", "O", "O", "O", "O", "O", "O", "O", "O", "O", "Hf", "Hf", "Hf", "Hf", "Hf", "Hf", "Hf", "Hf", "Sn", "Sn", "Sn", "Ba", "Ba", "Ba", "Pb", "Pb", "Pb", "Ba", "Ba", "Pb", "Pb", "Pb", "O", "O", "O", "O", "O", "O", "O", "O", "O", "O", "O", "O", "O", "O", "O", "O", "O", "O", "O", "O", "O", "O", "O", "O", "O", "O", "O", "O", "O", "O", "O", "O", "O", "O", "O", "O", "O", "O", "O", "Hf", "Hf", "Hf", "Hf", "Hf", "Hf", "Hf", "Hf", "Hf", "Hf", "Hf", "Hf", "Hf", "Sr", "Sr", "Sr", "Sr", "Sr", "Sr", "Sr", "Sr", "Sr", "Sr", "Sr", "Sr", "Sr"], "cell": [[5.842, 0.0, 0.0], [0.0, 5.842, 0.0], [0.028823, -0.029529, 49.238271]], "positions": [[1.388527, 1.533077, 48.965095], [1.306326, 1.616474, 8.174257], [1.444362, 1.490221, 16.459945], [4.221224, 1.280387, 8.321342], [4.364474, 1.387374, 16.724424], [1.647116, 4.487885, 49.007104], [1.641738, 4.540137, 8.308568], [1.622295, 4.488531, 16.59749], [4.556636, 4.20405, 8.455652], [4.514542, 4.25961, 16.730016], [0.173932, -0.135615, 2.085159], [0.115799, 0.179858, 10.392534], [0.16053, 0.107408, 18.720477], [2.750578, 2.899135, 2.089919], [2.715144, 2.811141, 10.398854], [2.950388, 2.869149, 18.72407], [1.499939, 1.417594, 4.30958], [1.504414, 1.426159, 12.602398], [1.591423, 1.365992, 21.014796], [4.346445, 1.41766, 4.104561], [4.405524, 1.463352, 12.465114], [4.515509, 1.540052, 20.597402], [1.463271, 4.362488, 4.255284], [1.467919, 4.346434, 12.479751], [1.522318, 4.365136, 20.962076], [4.419116, 4.317292, 3.984274], [4.369029, 4.383627, 12.342467], [4.336914, 4.443471, 20.681141], [5.711646, 5.623945, 6.232659], [5.757644, 5.629928, 14.552331], [3.166954, 3.002242, 6.225465], [3.158299, 2.998644, 14.54601], [3.27646, 2.819246, 22.83589], [-0.003392, 0.048911, -0.018469], [0.010481, 5.831262, 8.314955], [0.033699, 5.805478, 16.63818], [2.931481, 2.910262, 8.314955], [2.884315, 2.907914, 16.630932], [0.018732, 5.901544, 4.160027], [0.015721, 5.825893, 12.472432], [0.039193, 5.751619, 20.793652], [2.895651, 2.912063, 4.152072], [2.936721, 2.904893, 12.472432], [2.950864, 2.896582, 20.810386], [2.923097, 5.847261, 2.093041], [2.959708, 5.79945, 10.415067], [2.927831, 5.795635, 18.73035], [-0.091891, 3.213629, 2.145365], [0.178958, 2.747758, 10.398651], [-0.286347, 2.68875, 18.681254], [2.90597, 0.022906, 6.225612], [2.913735, 0.010335, 14.529797], [5.691178, 3.130089, 6.222335], [5.694485, 3.062028, 14.546214], [5.862009, 2.632719, 22.782355], [1.305558, 1.623149, 24.655999], [1.334391, 1.58706, 32.705592], [1.334619, 1.586833, 40.814358], [4.251149, 1.274361, 25.165748], [4.255391, 1.274882, 33.312926], [4.255007, 1.273, 41.426407], [4.219884, 1.276035, 0.112745], [1.723468, 4.586262, 24.644773], [1.644255, 4.50806, 32.705592], [1.644925, 4.507939, 40.826696], [4.56909, 4.206359, 25.164548], [4.565255, 4.195882, 33.312926], [4.56669, 4.19514, 41.430471], [4.575134, 4.191468, 0.236669], [0.430701, 0.061314, 26.913205], [0.449531, 0.055535, 35.037885], [0.446889, 0.07098, 43.152247], [2.547298, 2.977411, 26.911542], [2.529115, 2.976534, 35.037885], [2.533002, 2.960325, 43.153279], [1.331447, 1.58727, 29.241317], [1.334391, 1.58706, 37.370179], [1.323243, 1.597109, 45.498231], [4.250652, 1.265244, 28.647617], [4.255391, 1.274882, 36.762845], [4.246144, 1.262738, 44.917469], [1.650291, 4.510208, 29.245227], [1.644255, 4.50806, 37.370179], [1.660205, 4.522637, 45.452512], [4.575951, 4.183464, 28.643745], [4.565255, 4.195882, 36.762845], [4.572869, 4.189389, 44.87324], [5.547155, 5.99254, 22.835703], [5.45274, 5.726849, 30.977271], [5.450115, 5.727406, 39.095138], [5.497621, 5.671629, 47.211017], [3.367365, 2.805943, 30.976837], [3.370531, 2.806406, 39.095138], [3.33364, 2.870658, 47.215173], [0.049584, 5.756326, 24.895534], [0.028823, 5.81247, 33.009259], [0.028889, 5.813569, 41.122364], [2.945217, 2.876247, 24.883769], [2.949823, 2.89147, 33.009259], [2.95077, 2.889671, 41.124581], [2.929997, 2.929629, 0.007495], [0.026334, 5.804839, 28.948794], [0.028823, 5.81247, 37.066512], [0.038582, 5.80817, 45.176825], [2.952921, 2.888322, 28.944403], [2.949823, 2.89147, 37.066512], [2.945114, 2.891819, 45.184745], [2.98004, 5.667241, 26.899864], [2.982443, 5.673504, 35.037885], [2.984942, 5.670664, 43.159662], [5.839675, 2.717853, 26.89815], [5.838203, 2.752503, 35.037885], [5.840062, 2.751281, 43.157414], [2.967971, -0.017814, 22.812929], [2.916153, 0.109139, 30.97365], [2.917203, 0.109438, 39.095138], [2.938979, 0.093783, 47.213745], [0.062242, 3.026472, 30.972164], [0.061443, 3.030437, 39.095138], [0.048317, 3.036837, 47.247999]]}}, "run_times": ["r²SCAN relaxation of a strained layer in the DFT code, 4 runs (20 atoms): 28 to 84 s each on 16 vCPUs (AMD EPYC).", "r²SCAN bands and permittivity of a strained layer in the DFT code, 2 runs (20 atoms): 76 to 124 s each on 16 vCPUs (AMD EPYC).", "r²SCAN, HSE06, dielectric-dependent hybrid and spin–orbit levels of a strained layer in the DFT code, 2 runs (20 atoms): 359 to 405 s each on 16 vCPUs (Intel Xeon).", "r²SCAN relaxation of the superlattice (120 atoms): 388 s on 16 vCPUs (AMD EPYC)."]}